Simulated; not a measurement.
{"formula": "RuOF", "space_group": "P4_2/m", "property": "magnetic ground state among collinear orders", "method": {"name": "r²SCAN", "program": "dft", "known_error": "On insulators without a U in our tests, it told rightly whether a magnet has a net moment or is an antiferromagnet in 124 of 135, missed measured ordered moments by 0.4 μB on average, and gave an order to 9 of 22 that really have none. Its competing phases and elements may have used any of our builds. Put on one zero, their energies agreed within 0.13 meV per atom in nine of ten, but about one magnetic run in fifty ended in another state."}, "notes": ["The moments are spins alone, and a site's is that within a sphere whose radius is about 0.4 of its atom's shortest bond. That holds only a third to three quarters of a 4d or 5d ion's spin."], "caution": "Some of these results are doubtful; see the notes after them.", "values": {"magnetic_order": "antiferromagnetic", "kind_of_order_is_decided_in_this_method": true, "net_moment_μB_per_formula_unit": 0.0, "site_moments_μB": {"Ru": [0.35, -0.35], "O": [0.11, -0.11]}, "list_of_orders": [{"order": "the ground state's order (spins opposed in none of the Ru–Ru pairs at 3.12 Å, all at 3.46 Å, none at 3.90 Å and all at 4.67 Å)", "energy_meV_per_magnetic_atom": -4.4}, {"order": "spins opposed in none of the Ru–Ru pairs at 3.12 Å, none at 3.46 Å, all at 3.90 Å and all at 4.67 Å", "energy_meV_per_magnetic_atom": -2.2}, {"order": "spins opposed in none of the Ru–Ru pairs at 3.12 Å, all at 3.46 Å, all at 3.90 Å and none at 4.67 Å", "energy_meV_per_magnetic_atom": -0.7}, {"order": "parallel spins", "energy_meV_per_magnetic_atom": 0}, {"order": "spins opposed in all of the Ru–Ru pairs at 3.12 Å, half at 3.46 Å, half at 3.90 Å and none at 4.67 Å", "energy_meV_per_magnetic_atom": 2.4}]}, "structure": {"cell": {"a": 6.662, "c": 3.118}, "sites": [["Ru", "4j", 0.2281, 0.2352, 0], ["O", "4j", 0.244, 0.9524, 0], ["F", "4j", 0.247, 0.5524, 0]], "relaxed_in": "r²SCAN", "starting_structure": "a calculated one from the Alexandria database"}, "ground_state": {"method": "r²SCAN", "program": "dft", "energy_above_hull_meV_per_atom": 72}, "notes_on_the_results": {"notes": ["By their coarse meshes of k-points, the list's energies can be several meV off.", "Spins are parallel out to 3.12 Å, and opposed in all of the Ru–Ru pairs at 3.46 Å and in none at 3.90 Å.", "This is the lowest state found from 12 collinear starts. The list's distances and energies, per Ru, are from rougher runs with fewer k-points, on the structure relaxed from parallel spins. With the two compared states relaxed and with the full k-points, this state lies 7.8 meV per Ru below parallel spins. The list leaves out further states, from +3.0 up. In the list, the states at −2.2, −0.7 and 0 are metals.", "Without a U, the gap in r²SCAN of a compound with moments on an open d shell can be several times too narrow.", "The ground state leaves out spin–orbit coupling, which is strong on Ru, and can change or remove the moments, and with them the order and any gap."]}}